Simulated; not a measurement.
{"formula": "Sc4Pt3Cu", "space_group": "R-3m", "property": "vacancy", "of": {"defect": "Sc vacancy", "site": ["Sc", "6c", 0, 0, 0.1253], "ends_as": "Cu on Sc's site beside a vacancy of Cu", "charge": 0}, "method": {"name": "r²SCAN supercell, relaxed in a fixed cell", "program": "dft", "known_error": "In 25 pure metals the vacancy's energy was 0.3 eV from the measured one on average and up to 1.1 eV off; no alloy or metallic compound was checked, and of magnetic compounds only two oxides, whose O vacancies were 0.3 and 0.9 eV too high."}, "notes": ["It is in a supercell of 56 atoms that repeats every 10.4 Å.", "In the compound the chemical potential of Sc is at most its element's, and wherever it is lower, the vacancy costs less by as much.", "An element's sites are numbered in the order in which the structure lists them.", "The values leave out spin–orbit coupling."], "values": {"formation_energy_with_its_atom_put_in_its_element_eV": 1.73, "the_same_with_no_atom_moved_eV": 3.04, "element_as": "hcp Sc (space group P6_3/mmc, ferromagnetic in r²SCAN, unlike the real metal; the moments lower that metal by about 40 meV per Sc atom)", "change_of_net_moment_muB": 0.0}, "structure": {"cell": {"a": 4.622, "c": 22.712}, "sites": [["Sc", "6c", 0, 0, 0.1253], ["Sc", "6c", 0, 0, 0.3752], ["Pt", "3a", 0, 0, 0], ["Pt", "6c", 0, 0, 0.2483], ["Cu", "3b", 0, 0, 0.5]], "relaxed_in": "r²SCAN", "starting_structure": "a calculated one from the Alexandria database"}, "ground_state": {"method": "r²SCAN", "program": "dft", "energy_above_hull_meV_per_atom": 7, "magnetic_order": "none"}, "notes_on_the_results": {"notes": ["Of the sites that DFT relaxed, the cheapest is Sc1.", "Relaxing moves the nearest atoms: 5 Pt by 0.08 to 0.18 Å outwards; 3 Cu by 0.05 to 2.65 Å inwards; 6 Sc by 0.10 to 0.26 Å inwards. One Cu atom moves into the empty site and leaves its own, so the defect is an antisite beside a vacancy of Cu. The distances that shorten by 0.4 Å or more, to under 3.6 Å, are 3 Cu–Sc from 5.42 to 3.04 Å, 2 Cu–Cu from 4.62 to 2.68 Å, 1 Cu–Pt from 5.65 to 2.82 Å and 1 Cu–Pt from 4.63 to 2.90 Å.", "One Pt lies 5.4 Å away, about as far as the supercell reaches, yet its bond to one Cu, which is 4.6 Å from the defect, goes from 3.25 to 3.46 Å. So the distortion may be that of the defect and its copies together, and a lone one's may differ. Those distances are from the nearer of the moved atom's old and new sites. A learned potential (PET-OMat) gave DFT its first guesses. It also pushed the atoms around this vacancy to look for other minima, and the lowest that it reached in that way led DFT to a higher form. The potential also relaxed nearby atoms of other elements into the empty site. Only its lowest result was a further starting structure for DFT, with one Cu moved in from 2.8 Å away. That led to the lowest form. A form with the site still empty could persist behind a barrier, which wasn't calculated. Such a starting structure might lower another site too. Such a search can miss a still lower form. Also relaxed: Sc1 from a pushed guess, 0.30 eV higher (its largest move is Cu's 1.26 Å and its shortest new contact is Cu–Cu at 2.56 Å); Sc2, 0.45 eV higher (its largest move is Cu's 0.33 Å); Sc1 from its first guess, 0.48 eV higher (its largest move is Cu's 0.32 Å). Part of that comparison is only on the relaxation's coarser k-points."]}, "run_times": {"this_property": ["The learned potential PET-OMat, relaxations of a supercell with a vacancy (55 atoms, 2 defect positions): 46 s on 16 vCPUs (AMD EPYC).", "r²SCAN relaxation in a fixed cell, 5 runs (55 atoms, 3×3×3 k-mesh): from 41 s (4 steps) to 2.2 min (5 steps) on 16 vCPUs, summing to 6.6 min.", "r²SCAN single point, 14 runs: from 24 s (55 atoms, 3×3×3 k-mesh) to 3.4 min (55 atoms, 3×3×3 k-mesh, spin-polarised) on 16 vCPUs, summing to 17 min.", "r²SCAN single point (8 atoms, 189 k-points): 10 s on 4 vCPUs (Intel Xeon).", "r²SCAN relaxation in a fixed cell, 2 runs (3×3×3 k-mesh): 1.8 min (56 atoms, 4 steps) and 6.9 min (55 atoms, 5 steps) on 16 vCPUs (Intel Xeon).", "r²SCAN single point, 3 runs (55 atoms): from 5.9 min (3×3×3 k-mesh, spin-polarised) to 12 min (162 k-points) on 16 vCPUs (Intel Xeon), summing to 26 min.", "Together these used 16 vCPU-hours.", "Its runs, timed or not, include those on the perfect crystal, but not any shared ones behind its element's energy.", "Besides those, the learned potential PET-OMat, relaxations with an atom of another element moved into the empty site: 10 min on 16 vCPUs (AMD EPYC), for 64 vacancies at once."]}}